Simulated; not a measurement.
{"formula": "RhSi", "space_group": "P2_13", "property": "optical response and colour of a metal", "method": {"name": "r²SCAN", "program": "dft", "known_error": "In our tests on 21 metals, its reflectance near 633 nm missed the measured one by 4 percentage points in the median, but by 19 to 28 in copper, TiN and AuAl₂, and in an earlier test by 38 in VN."}, "notes": ["The spectrum is that of independent particles, without local fields or spin–orbit coupling. The free electrons' damping isn't calculated, but taken as 0.1 eV. The transitions between bands are smeared by 0.1 eV, and their lifetimes, which would smooth peaks and dips, are left out.", "A reflectance is a flat surface's at normal incidence, and the colour is that of its mirror reflection in daylight. They and ε are means over polarisations. The film is free-standing and has that mean ε, and the sunlight is AM1.5G. The sphere is far smaller than the wavelength, and a value for a range is a mean over photon energy. The dip is the lowest clear local minimum from 390 to 750 nm, and its place is only rough.", "The remaining notes are on the crystal's structure and ground state.", "A real form can lie above another if it is made at high pressure or temperature. DFT can also misrank two forms, as r²SCAN puts rutile above anatase, and hcp Co above bcc."], "caution": "Some of these results are doubtful; see the notes after them.", "structure": {"cell": {"a": 4.682}, "sites": [["Rh", "4a", 0.0974, 0.0974, 0.0974], ["Si", "4a", 0.408, 0.408, 0.408]], "relaxed_in": "r²SCAN", "starting_structure": "a calculated one from the Materials Project"}, "values": {"unscreened_plasma_energy_of_free_electrons_eV": null, "lowest_plasmon_eV": null, "interband_onset_eV": null, "reflectance_percent": {"450 nm": 47, "550 nm": 44, "633 nm": 37, "650 nm": 36}, "permittivity_at_633_nm": {"ε1": 13, "ε2": 8.9}, "dip_in_reflectance": {"wavelength_nm": 670, "reflectance_percent": 35}, "interband_ε2": {"0.5 eV": 3.8, "0.75 eV": 18, "1 eV": 43, "1.25 eV": 39, "1.5 eV": 16, "2 eV": 9.4, "3 eV": 17, "5 eV": 13}, "colour_CIELAB": {"L*": 72, "a*": -3, "b*": -5, "C*": 6}, "sunlight_absorbed_by_an_opaque_piece_percent": 52, "daylight_through_a_10_nm_film_percent": 29, "absorption_of_a_small_sphere_in_water_um2_per_um3": {"400 to 700 nm": 8.9, "700 to 1350 nm": 5.8}, "mean_interband_ε2_from_800_to_2500_nm": 27}, "measured": ["The measured plasma energy is 1.39 ± 0.08 eV, from 10 to 295 K, by optical reflectivity, on a single crystal (Maulana et al., arXiv:1911.11538, 2019)."], "ground_state": {"method": "r²SCAN", "program": "dft", "energy_above_hull_meV_per_atom": 39, "magnetic_order": "none"}, "notes_on_the_results": {"notes": ["In this method it is a semimetal, whose few free carriers depend on how the Fermi level is smeared. Their plasma energy comes out about 1.5 eV, which is too rough to count as a value, and the plasmon gets none either.", "Up to 8 eV, the mean ε₂ of the transitions between bands has local peaks of 45 at 1.1 eV, 19 at 2.6 eV and 13 at 5.0 eV. It is already over 1 at 0.3 eV, the lowest energy that is looked at, so no onset is given.", "Between 0.5 and 5 eV, a small sphere of it in water absorbs with its most prominent peak at 1.57 eV, where its cross-section for each volume is 11 μm² per μm³ and ε is 2.5 + 13i. By 5 eV that cross-section has risen further, to 30. The sphere's plasmon needs ε₁ near −3.5 and a small ε₂.", "The remaining notes are on the crystal's structure and ground state.", "The crystal lies 39 meV per atom above another structure of this formula, one from the Materials Project in space group Pnma."]}, "run_times": {"this_property": ["r²SCAN single point with independent-particle optics (8 atoms, 9×9×9 k-mesh, 53 empty bands): 5.9 min on 4 vCPUs (AMD EPYC)."]}}